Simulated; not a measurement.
{"formula": "ScSi", "space_group": "Cmcm", "property": "phonon-limited electrical resistivity", "method": {"name": "Harmonic phonons and their coupling to the electrons by linear response in r²SCAN, without spin–orbit coupling, and then the Boltzmann equation, whose result our own script scales to the converged plasma energy", "program": "dft", "known_error": "In our tests it gave 0.35 to 1.6 times the measured resistivities of 37 compounds, and typically 0.85 times."}, "notes": ["The mesh of phonons stands for a supercell 12 Å wide. The electrons' smearing of 0.4 eV, with which the phonons were calculated, can hide a weak charge-density wave. For the sums over the Fermi surface, the phonons and their coupling were interpolated onto a much denser mesh.", "The resistivity that is given without an axis is the inverse of the conductivity's mean over directions, the mean free path is a mean too, and the plasma energy a root mean square.", "In our tests on 20 superconductors, λ in r²SCAN was typically 1.5 times the value inferred from experiment."], "caution": "Some of these results are doubtful; see the notes after them.", "structure": {"cell": {"a": 3.992, "b": 9.892, "c": 3.663}, "sites": [["Sc", "4c", 0, 0.139, 0.25], ["Si", "4c", 0, 0.4193, 0.25]], "relaxed_in": "r²SCAN", "starting_structure": "a calculated one from the Materials Project"}, "values": {"resistivity_300K_microohm_cm": 18, "resistivity_by_axis_300K_microohm_cm": {"a": 48, "b": 30, "c": 8.8}, "resistivity_rise_300K_percent_per_K": 0.41, "resistivity_77K_microohm_cm": 1.4, "resistivity_of_8nm_wire_along_best_of_three_axes_300K_microohm_cm": 14, "current_weighted_mean_free_path_300K_nm": 9.2, "drude_lifetime_300K_fs": 17, "electronic_thermal_conductivity_by_wiedemann_franz_300K_W_per_m_K": 41, "plasma_energy_eV": 4.0, "plasma_energy_by_axis_eV": {"a": 2.4, "b": 2.9, "c": 5.8}, "root_mean_square_fermi_speed_1e6_m_per_s": 0.48, "states_of_both_spins_at_fermi_level_per_eV_per_atom": 0.49, "electron_phonon_coupling_lambda": 0.24, "transport_electron_phonon_coupling": 0.27, "phonon_energy_below_which_half_of_the_transport_coupling_lies_meV": 27, "phonon_energy_below_which_half_of_the_resistivity_at_77K_lies_meV": 23}, "measured": ["Measured: resistivity 30 μΩ cm (293 K)."], "ground_state": {"method": "r²SCAN", "program": "dft", "energy_above_hull_meV_per_atom": 0, "magnetic_order": "none"}, "notes_on_the_results": {"notes": ["In μΩ cm, the resistivity is 1207 times the transport coupling, λ_tr, over the square of the plasma energy in eV, times 0.89 for how fully 300 K excites the phonons, and times 0.99 for the rest: the current favours the states that scatter least, and the bands change within kT of the Fermi level. The rise with temperature and the value at 77 K are by Ziman's formula, which at 77 K lay 10 to 80% above the full Boltzmann equation in our tests.", "The wire is a square one along c, the best of three directions at right angles, whose walls scatter every electron diffusely. Wires in other directions may differ: in our two tests on cubic metals, they gave up to 7% more in NiAl, and about twice as much in ReO₃.", "The mean free path isn't scaled to the converged plasma energy, and its convergence with the mesh for the Fermi surface wasn't checked. With an eighth of the points on the mesh for the Fermi surface, the resistivity comes out within 1%, and the wire's differs by 1%. The full mesh's density of states is within 3% of the converged one. The phonons' own mesh wasn't refined. At q = (0.5, 0.5, 0) and q = (0.5, 0.5, 0.5) in the reciprocal axes of the cell that is given, where a distortion would double the primitive cell, the phonons are merely interpolated, so an instability there could be missed."]}, "run_times": {"this_property": ["r²SCAN single point (4 atoms, 144 k-points): 4 s on 4 vCPUs (AMD EPYC).", "r²SCAN relaxation (4 atoms, 480 k-points, 3 steps): 8 s on 4 vCPUs (AMD EPYC).", "r²SCAN relaxation (4 atoms, 2,880 k-points, 3 steps): 9 s on 16 vCPUs (AMD EPYC).", "r²SCAN DFPT electron–phonon coupling with its ground state, Boltzmann resistivity and Eliashberg equations (4 atoms, 648 k-points, 24-point q-mesh, 12,288-point fine k- and q-mesh): 26 min on 16 vCPUs (AMD EPYC).", "Together these used 6.9 vCPU-hours."]}}